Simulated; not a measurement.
{"formula": "CaCN2", "space_group": "R-3m", "property": "spin–orbit splittings at the band edges", "method": {"name": "r²SCAN with spin–orbit coupling", "program": "dft", "known_error": "In our tests on 11 semiconductors with no atom heavier than tellurium, r²SCAN's split-off energies were typically 5% under the measured ones (in Carrier and Wei, arXiv:cond-mat/0403409), while its gaps are usually too narrow, and its spin splittings have had only one test against measurement (Sakano et al., arXiv:1205.3005)."}, "notes": ["The bands, and so the gap, were made self-consistent with spin–orbit coupling, with no atom moved.", "The crystal has an inversion, which with time reversal keeps every level twofold, so no band's spins are split.", "Coordinates of k are in the reciprocal axes of the conventional cell.", "The remaining notes are on the crystal's structure and ground state.", "The gap in r²SCAN is typically 20 to 30% too narrow, by our tests."], "structure": {"cell": {"a": 3.683, "c": 14.795}, "sites": [["Ca", "3a", 0, 0, 0], ["C", "3b", 0, 0, 0.5], ["N", "6c", 0, 0, 0.417]], "relaxed_in": "r²SCAN", "starting_structure": "a measured one from the Crystallography Open Database"}, "values": {"r²SCAN_gap_without_the_coupling_eV": 3.99, "r²SCAN_gap_with_the_coupling_eV": 3.98, "valence_top_at": "zone-boundary point k = (0, 0, 1.5)", "conduction_bottom_at": "Γ", "valence_spin_splitting_meV": 0, "valence_spin_splitting_coefficient_α_eV_Å": 0, "conduction_spin_splitting_meV": 0, "conduction_spin_splitting_coefficient_α_eV_Å": 0}, "ground_state": {"method": "r²SCAN", "program": "dft", "energy_above_hull_meV_per_atom": 0, "magnetic_order": "none"}, "notes_on_the_results": {"notes": ["Without the coupling, neither edge is a threefold level that lies clear of the other bands, so no split-off energy is given."]}, "run_times": {"this_property": ["r²SCAN+SOC single point with band energies (4 atoms, 196 k-points, with a search for the band edges): 14 s on 4 vCPUs (Intel Xeon)."]}}